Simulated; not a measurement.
{"formula": "CrRhPt", "space_group": "C2/m", "property": "relaxed structure and formation energy", "method": {"name": "r²SCAN", "program": "dft", "known_error": "On magnetic metals in our tests, it missed measured formation enthalpies by 0.08 eV per atom and volumes by 2% on average. Its competing phases and elements may have used any of our builds. Put on one zero, their energies agreed within 0.13 meV per atom in nine of ten, but about one magnetic run in fifty ended in another state."}, "notes": ["A learned potential took the relaxation's first steps, and DFT finished it. No distortion of lower symmetry was looked for, except any that an order of spins or orbitals brings, so the crystal may be unstable against one.", "The values with spin–orbit coupling rest on a further run, with no atom moved and the spins started along c. All the others leave it out.", "The hull is built from a list of measured and predicted phases of these elements, in the same method. Most of those were relaxed by a learned potential and then loosely by DFT, which in a few left the potential's cell as it was.", "In our tests the cohesive energies of 22 transition metals missed by 0.4 eV per atom on average, and a compound carries its elements' errors in proportion.", "The states at the Fermi level are averaged over about 0.1 eV.", "The formation energy is relative to antiferromagnetic bcc Cr, fcc Rh and fcc Pt.", "r²SCAN puts the magnetic metals Cr, Fe and Co too low in energy beside many of their compounds, so one that has been made can seem unstable, most of all where that element is among its competing phases. In our tests, the formation energies of CoSb, Co₂P, Zr₂Co, HfCo₂, FeGe, FeSi and Cr₃Si lay about 0.1 to 0.2 eV per atom above measured ones, but those of Pt's alloys with Cr or Fe (CrPt₃, FePt, FePt₃ and Fe₃Pt) lay about as far below.", "r²SCAN can give a metal moments that are too large, or that the real one lacks, and can choose the wrong order.", "r²SCAN's large moments on Cr made several metals' volumes over 5% too large in our tests."], "values": {"formation_energy_eV_per_atom": -0.285, "energy_above_hull_meV_per_atom": 33, "cohesive_energy_eV_per_atom": 5.15, "band_gap_eV": 0.0, "states_at_fermi_level_per_eV_per_atom": 0.64, "unenhanced_sommerfeld_coefficient_mJ_per_K2_per_mol_of_atoms": 1.52, "density_g_per_cm3": 13.87, "volume_Å3_per_atom": 13.97, "magnetic_order": "antiferromagnetic", "kind_of_order_is_decided_in_this_method": true, "net_moment_μB_per_formula_unit": 0.0, "formation_energy_with_spin_orbit_eV_per_atom": -0.278, "band_gap_with_spin_orbit_eV": 0.0, "states_at_fermi_level_with_spin_orbit_per_eV_per_atom": 0.65, "dimensions_of_bonding": 3, "is_polar": false, "nearest_neighbours_Å": {"Cr–Rh": 2.62, "Cr–Pt": 2.65}, "neighbours": {"Cr": "4 Rh (2 at 2.62 and 2 at 2.63 Å), 4 Cr (1 at 2.62, 2 at 2.71 and 1 at 2.81 Å) and 4 Pt (2 at 2.65 and 2 at 2.67 Å) [cuboctahedron]", "Rh": "4 Cr (2 at 2.62 and 2 at 2.63 Å), 4 Pt (1 at 2.70, 1 at 2.73 and 2 at 2.81 Å) and 4 Rh (2 at 2.71 and 2 at 2.79 Å) [cuboctahedron]", "Pt": "4 Cr (2 at 2.65 and 2 at 2.67 Å), 4 Rh (1 at 2.70, 1 at 2.73 and 2 at 2.81 Å) and 4 Pt (2 at 2.71 and 2 at 2.83 Å) [cuboctahedron]"}, "lowest_mixture_of_other_formulas": [{"formula": "CrPt", "space_group": "P4/mmm", "share_of_atoms": 0.667, "formation_energy_eV_per_atom": -0.477, "structure_is_from": "the Materials Project"}, {"formula": "Rh", "share_of_atoms": 0.333}], "energy_above_that_mixture_meV_per_atom": 33}, "structure": {"cell": {"a": 11.694, "b": 2.713, "c": 5.431, "beta": 103.44}, "sites": [["Cr", "4i", 0.0005, 0, 0.2589], ["Rh", "4i", 0.3395, 0, 0.4204], ["Pt", "4i", 0.341, 0, 0.9191]], "relaxed_in": "r²SCAN", "before_relaxation": {"source": "a calculated one from the Alexandria database", "space_group": "C2/m", "cell": {"a": 11.593, "b": 2.704, "c": 5.462, "beta": 103.67}, "sites": [["Cr", "4i", 0.0017, 0, 0.2778], ["Rh", "4i", 0.3433, 0, 0.4191], ["Pt", "4i", 0.3467, 0, 0.9222]]}}, "notes_on_the_results": {"notes": ["Another structure of this formula, one from our own calculations in space group Cmcm, lies 14 meV per atom below the crystal. That structure has a formation energy of −0.299 eV per atom and 14.0 Å³ per atom, and is listed with 6 atoms in its primitive cell. On its own mesh of k-points, that structure's gap is zero in r²SCAN."]}, "run_times": {"relaxation_and_ground_state": ["The learned potential PET-OMat, first guess at the structure, which DFT may not use (6 atoms): 13 s on 4 vCPUs (AMD EPYC).", "r²SCAN single point, 3 runs (6 atoms): from 10 s (120 k-points, spin-polarised) to 28 s (525 k-points, spin-polarised, light settings) on 4 vCPUs (AMD EPYC), summing to 50 s.", "r²SCAN single point, 28 runs (spin-polarised): from 10 s (6 atoms, 648 k-points, light settings) to 33 s (12 atoms, 486 k-points) on 16 vCPUs (AMD EPYC), summing to 7.8 min.", "r²SCAN relaxation, 10 runs (spin-polarised): from 17 s (6 atoms, 450 k-points, 7 steps) to 68 s (12 atoms, 486 k-points, 4 steps) on 16 vCPUs (AMD EPYC), summing to 5.7 min.", "r²SCAN single point, 4 runs (6 atoms, spin-polarised, light settings): from 19 s (576 k-points) to 27 s (640 k-points) on 16 vCPUs (AMD EPYC), summing to 94 s.", "r²SCAN single point, 3 runs (6 atoms, spin-polarised, light settings): from 49 s (560 k-points) to 59 s (600 k-points) on 4 vCPUs (AMD EPYC), summing to 2.8 min.", "r²SCAN single point with band energies, 2 runs (12 atoms, 486 k-points, bands at 290 k-points, spin-polarised): 40 to 52 s each on 16 vCPUs (AMD EPYC).", "r²SCAN single point with density of states (12 atoms, 120 k-points, 960-point k-mesh for the density of states, spin-polarised): 33 s on 16 vCPUs (AMD EPYC).", "r²SCAN+SOC single point with density of states (12 atoms, 120 k-points, 960-point k-mesh for the density of states): 2.3 min on 16 vCPUs (AMD EPYC).", "Together these used 5.5 vCPU-hours."]}}